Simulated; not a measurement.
{"formula": "RbFe3(SeO4)2(OH)6", "space_group": "R-3m", "property": "orbital make-up of the electronic states", "method": {"name": "r²SCAN+U (U = 2.5 eV on Fe), with Löwdin's projections of the states", "program": "our DFT code", "known_error": "In our tests on eleven compounds of Cr to Ni, VASP's U, which acts on other orbitals than our DFT code's, gave the d states 1 to 9 points more of the valence edge, in one made the lowest empty state another band's, and moved the d states' centre up by up to 0.4 eV and the anion's p down by up to 0.6 in the five where those were compared, while another choice of orbitals often changes a share by 10 to 60% of itself."}, "notes": ["Our DFT code projects the states on free atoms' orbitals, made orthogonal by Löwdin's method, and our own script averages over energy, so counts and shares are approximate.", "A shell's centre is the mean energy of the middle 80% of its filled states, over all its element's atoms, and its marks are the means around their 10% and 90% points. Its count includes its share of the bonds, so a formally empty shell has one too.", "What a shell has below the lowest energy that is counted, as in the 2s bands of N, O and F, is left out, so its count can be short.", "Energies are from the valence-band top, and states are counted down to −12 eV, or −17 for Rb 4p. A shell may have gaps between its marks, so its centre is a mean and needn't be a level. Weight in a distant band can pull a mark far out, and the centre too.", "The U lowers the filled states of the shell that it acts on and raises the empty ones, so these figures depend on its size.", "The shares of the highest filled and the lowest empty state are means over any states that are degenerate with them. Those within 0.3 eV can differ, since a flatter band nearby can outweigh that state.", "The rest of the states lies in shells that aren't named, such as most elements' outer s, or in no orbital, as between the atoms. Most metals' empty p shells aren't projected on, so their neighbours' counts and shares take in part of that weight.", "These states are calculated without spin–orbit coupling, which would split Rb 4p and Se 4p.", "The remaining notes are on the crystal's structure and ground state.", "In our tests on oxides, the gap in r²SCAN with a U missed measured ones by 0.5 eV on average, and was about as often too wide as too narrow.", "r²SCAN+U can choose the wrong magnetic order, or give one to a crystal that really has none."], "caution": "The crystal's structure or ground state is in some doubt; see the notes after the results.", "structure": {"cell": {"a": 7.447, "c": 17.937}, "sites": [["Rb", "3a", 0, 0, 0], ["Fe", "9d", 0.5, 0, 0.5], ["H", "18h", 0.1392, 0.8608, 0.55], ["Se", "6c", 0, 0, 0.3089], ["O", "6c", 0, 0, 0.3998], ["O", "18h", 0.1204, 0.8796, 0.7227], ["O", "18h", 0.1265, 0.8735, 0.1408]], "relaxed_in": "r²SCAN+U (U = 2.5 eV on Fe)", "starting_structure": "a measured one from the Crystallography Open Database"}, "values": {"filled_shells": {"Rb 4p": {"electrons_per_atom": 6.0, "centre_eV": -8.24, "lower_mark_eV": -8.4, "upper_mark_eV": -7.1}, "Fe 3d": {"electrons_per_atom": 5.6, "centre_eV": -6.08, "lower_mark_eV": -7.6, "upper_mark_eV": -2.2}, "H 1s": {"electrons_per_atom": 0.3, "centre_eV": -6.11, "lower_mark_eV": -7.6, "upper_mark_eV": -4.3}, "Se 4p": {"electrons_per_atom": 1.4, "centre_eV": -6.26, "lower_mark_eV": -7.5, "upper_mark_eV": -3.9}, "O 2p": {"electrons_per_atom": 5.0, "centre_eV": -3.3, "lower_mark_eV": -6.9, "upper_mark_eV": -1.2}}, "shares_within_0.3_eV_of_the_valence_band_top_percent": {"O 2p": 73, "Fe 3d": 23, "the rest": 4}, "shares_within_0.3_eV_of_the_conduction_band_bottom_percent": {"Fe 3d": 92, "O 2p": 6, "the rest": 2}, "shares_of_the_highest_filled_state_percent": {"O 2p": 77, "Fe 3d": 20, "the rest": 3}, "shares_of_the_lowest_empty_state_percent": {"Fe 3d": 94, "O 2p": 3, "H 1s": 1, "the rest": 2}, "other_spins_edge_below_the_valence_band_top_eV": 0.51, "other_spins_edge_above_the_conduction_band_bottom_eV": 0.14, "top_and_bottom_have_opposite_spins": true}, "ground_state": {"method": "r²SCAN+U", "program": "our DFT code", "energy_above_hull_meV_per_atom": 0, "magnetic_order": "ferrimagnetic", "kind_of_order_is_decided_in_this_method": false}, "notes_on_the_results": {"notes": ["The highest energy at which Rb 4p holds most of the states is −8.15 eV, and the next band begins 0.15 eV above that.", "The remaining notes are on the crystal's structure and ground state.", "The magnetic order is undecided, since the lowest states are too close to rank with confidence.", "The gap depends on the order: in r²SCAN+U and on the same k-points, another state, with opposed spins and no net moment, has a gap that is 0.34 eV wider.", "A non-collinear magnetic order, of which none was calculated, is likely to be lower.", "In its magnetic order, a distortion shifts atoms by up to 0.01 Å, which is averaged out in the structure that is given."]}, "run_times": {"this_property": ["Our DFT code, r²SCAN+U single point with density of states (26 atoms, 4×4×4 k-mesh, 9×9×9 k-mesh for the density of states, spin-polarised): 1.7 min on 16 vCPUs (AMD EPYC)."]}}